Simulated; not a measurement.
{"formula": "PdPtZn2", "space_group": "P4/mmm", "property": "relaxed structure and formation energy", "method": {"name": "r²SCAN", "program": "our DFT code", "known_error": "On alloys and other crystals with few anions or none in our tests, it missed measured formation enthalpies by 0.05 eV per atom and volumes by 1.5% on average. Its competing phases and elements may have used any of our builds. Put on one zero, their energies agreed within 0.13 meV per atom in nine of ten, but about one magnetic run in fifty ended in another state."}, "notes": ["A learned potential took the relaxation's first steps, and DFT finished it. No distortion of lower symmetry was looked for, except any that an order of spins or orbitals brings, so the crystal may be unstable against one.", "The values with spin–orbit coupling rest on a further run, with no atom moved. All the others leave it out. In our tests on six compounds, our DFT code and VASP differed by 0.01 eV per atom on average in the coupling's effect on the formation energy.", "The hull is built from a list of measured and predicted phases of these elements, in the same method. Most of those were relaxed by a learned potential and then loosely by DFT, which in a few left the potential's cell as it was.", "In our tests the cohesive energies of 22 transition metals missed by 0.4 eV per atom on average, and a compound carries its elements' errors in proportion.", "The states at the Fermi level are averaged over about 0.1 eV.", "The formation energy is relative to fcc Pd (ferromagnetic in r²SCAN, unlike the real metal; the moments lower that metal by about 10 meV per Pd atom), fcc Pt and hcp Zn."], "caution": "Some of these results are doubtful; see the notes after them.", "structure": {"cell": {"a": 2.875, "c": 6.785}, "sites": [["Pd", "1a", 0, 0, 0], ["Pt", "1b", 0, 0, 0.5], ["Zn", "2h", 0.5, 0.5, 0.2484]], "relaxed_in": "r²SCAN", "before_relaxation": {"source": "a calculated one from the Alexandria database", "space_group": "P4/mmm", "cell": {"a": 2.901, "c": 6.894}, "sites": [["Pd", "1a", 0, 0, 0], ["Pt", "1b", 0, 0, 0.5], ["Zn", "2h", 0.5, 0.5, 0.2485]]}}, "values": {"formation_energy_eV_per_atom": -0.618, "energy_above_hull_meV_per_atom": 9, "cohesive_energy_eV_per_atom": 3.8, "band_gap_eV": 0.0, "states_at_fermi_level_per_eV_per_atom": 0.19, "unenhanced_sommerfeld_coefficient_mJ_per_K2_per_mol_of_atoms": 0.45, "density_g_per_cm3": 12.8, "volume_Å3_per_atom": 14.02, "magnetic_order": "none", "formation_energy_with_spin_orbit_eV_per_atom": -0.599, "band_gap_with_spin_orbit_eV": 0.0, "states_at_fermi_level_with_spin_orbit_per_eV_per_atom": 0.2, "dimensions_of_bonding": 3, "is_polar": false, "nearest_neighbours_Å": {"Pd–Zn": 2.64, "Pt–Zn": 2.65}, "neighbours": {"Pd": "8 Zn at 2.64 Å and 4 Pd at 2.88 Å [cuboctahedron]", "Pt": "8 Zn at 2.65 Å and 4 Pt at 2.88 Å [cuboctahedron]", "Zn": "4 Pd at 2.64 Å, 4 Pt at 2.65 Å and 4 Zn at 2.88 Å [cuboctahedron]"}, "shortest_distances_of_other_pairs_Å": {"Pd–Pt": 3.39}, "lowest_mixture_of_other_formulas": [{"formula": "PdPt3Zn4", "space_group": "I4/mmm", "share_of_atoms": 0.545, "formation_energy_eV_per_atom": -0.628, "structure_is_by_analogy": true}, {"formula": "Pd4PtZn5", "space_group": "P4/mmm", "share_of_atoms": 0.455, "formation_energy_eV_per_atom": -0.605, "structure_is_from": "Alexandria"}], "energy_above_that_mixture_meV_per_atom": 0}, "notes_on_the_results": {"notes": ["The crystal lies 9 meV per atom above another structure of this formula, one from our own calculations in space group I4/mmm. That structure has a formation energy of −0.626 eV per atom and 14.0 Å³ per atom, and is listed with 4 atoms in its primitive cell. On its own mesh of k-points, that structure's gap is zero in r²SCAN.", "No lower state came from starting with parallel spins."]}, "run_times": {"relaxation_and_ground_state": ["The learned potential PET-MAD, first guess at the structure, which DFT may not use (4 atoms): 16 s on 4 vCPUs (AMD EPYC).", "Our DFT code, r²SCAN single point, 4 runs (4 atoms): from 5 s (192 k-points, spin-polarised) to 8 s (576 k-points, spin-polarised, light settings) on 4 vCPUs (AMD EPYC), summing to 26 s.", "Our DFT code, r²SCAN relaxation (4 atoms, 648 k-points, 5 steps): 9 s on 4 vCPUs (AMD EPYC).", "Our DFT code, r²SCAN relaxation (4 atoms, 3,584 k-points, 6 steps): 12 s on 16 vCPUs (AMD EPYC).", "Our DFT code, r²SCAN single point with band energies (4 atoms, 768 k-points, bands at 337 k-points): 10 s on 4 vCPUs (AMD EPYC).", "Our DFT code, r²SCAN single point with density of states (4 atoms, 2,744 k-points): 17 s on 4 vCPUs (AMD EPYC).", "Our DFT code, r²SCAN+SOC single point with density of states (4 atoms, 2,744 k-points): 15 s on 16 vCPUs (AMD EPYC).", "Together these used 12 vCPU-minutes."]}}